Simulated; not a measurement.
{"formula": "BaSrSb2", "space_group": "Cm", "property": "optical response and colour of a metal", "method": {"name": "r²SCAN+rVV10", "program": "dft", "known_error": "In our tests on 21 metals, its reflectance near 633 nm missed the measured one by 4 percentage points in the median, but by 19 to 28 in copper, TiN and AuAl₂, and in an earlier test by 38 in VN."}, "notes": ["The spectrum is that of independent particles, without local fields or spin–orbit coupling. The free electrons' damping isn't calculated, but taken as 0.1 eV. The transitions between bands are smeared by 0.1 eV, and their lifetimes, which would smooth peaks and dips, are left out.", "A reflectance is a flat surface's at normal incidence, and the colour is that of its mirror reflection in daylight. They and ε are means over polarisations. The film is free-standing and has that mean ε, and the sunlight is AM1.5G. The sphere is far smaller than the wavelength, and a value for a range is a mean over photon energy."], "caution": "Some of these results are doubtful; see the notes after them.", "values": {"unscreened_plasma_energy_of_free_electrons_eV": null, "polarisation_of_plasmon_and_onset": "none, as they are those of the mean ε", "lowest_plasmon_eV": null, "interband_onset_eV": 0.41, "reflectance_percent": {"450 nm": 36, "550 nm": 34, "633 nm": 33, "650 nm": 33}, "permittivity_at_633_nm": {"ε1": 10, "ε2": 6.9}, "interband_ε2": {"0.5 eV": 1.2, "0.75 eV": 1.8, "1 eV": 5.8, "1.25 eV": 6.1, "1.5 eV": 4.9, "2 eV": 6.9, "3 eV": 11, "5 eV": 7.7}, "colour_CIELAB": {"L*": 65, "a*": -1, "b*": -2, "C*": 3}, "sunlight_absorbed_by_an_opaque_piece_percent": 67, "daylight_through_a_10_nm_film_percent": 44, "width_of_hyperbolic_range_eV": 0.0, "absorption_of_a_small_sphere_in_water_um2_per_um3": {"400 to 700 nm": 9.0, "700 to 1350 nm": 3.3}, "mean_interband_ε2_from_800_to_2500_nm": 4.2}, "structure": {"cell": {"a": 12.438, "b": 4.753, "c": 5.118, "beta": 100.56}, "sites": [["Ba", "2a", 0, 0, 0], ["Sr", "2a", 0.253, 0, 0.4894], ["Sb", "2a", 0.5336, 0, 0.5316], ["Sb", "2a", 0.7242, 0, 0.9464]], "relaxed_in": "r²SCAN+rVV10", "starting_structure": "a calculated one from the Alexandria database"}, "ground_state": {"method": "r²SCAN+rVV10", "program": "dft", "energy_above_hull_meV_per_atom": 86, "magnetic_order": "none"}, "notes_on_the_results": {"notes": ["In this method it is a semimetal, whose few free carriers depend on how the Fermi level is smeared. Their plasma energy comes out about 1.0 eV (1.3 along b, 1.1 at 36° from c and 0.7 at 25° from a), which is too rough to count as a value, and the plasmon gets none either.", "Up to 8 eV, the mean ε₂ of the transitions between bands has local peaks of 6.6 at 1.2 eV and 13 at 3.3 eV. It first reaches 1 at 0.41 eV.", "At 633 nm, by axis, ε is 8.7 + 6.3i at 3° from c, 9.5 + 3.7i along b and 13 + 11i nearly perpendicular to the bc plane. Depending on the polarisation, the reflectance runs from 28 to 40%, a contrast of 11 points by the unrounded values.", "The absorption of a small sphere of it in water has no strong, clear peak between 0.5 and 5 eV, but rises to 62 μm² per μm³ by 5 eV. The sphere's plasmon needs ε₁ near −3.5 and a small ε₂.", "From 3.51 eV to 5.23 eV, ε₁ is negative for one polarisation and positive for another, and that is the widest of several such stretches. But to count as hyperbolic it has to be larger in size than ε₂ in both, and no such range is 0.05 eV wide. Within that stretch it comes nearest at 4.04 eV, where ε is −5.6 + 13i at 40° from a and 3.0 + 7.3i at 29° from c.", "The remaining notes are on the crystal's structure and ground state.", "Another structure of this formula, one from OQMD in space group P-62m, lies 72 meV per atom below the crystal."]}, "run_times": {"this_property": ["r²SCAN+rVV10 single point with independent-particle optics (4 atoms, 420 k-points, 210-point k-mesh for the optics, 76 bands, k·p interpolation between the k-points): 82 s on 4 vCPUs (Intel Xeon)."]}}